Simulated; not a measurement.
{"formula": "Sc2O2Se", "space_group": "P-3m1", "property": "effective masses", "method": {"name": "r²SCAN without spin–orbit coupling or phonons, as the bare bands' conductivity masses, averaged over each edge's carriers at 300 K", "program": "The DFT code and BoltzTraP2 26.3.1", "known_error": "In our tests against HSE06 with spin–orbit coupling, r²SCAN's mean masses were 8% off for the electrons of 12 semiconductors and 13% off for the holes of nine, which were mostly too light."}, "notes": ["A carrier's mass is the harmonic mean over directions.", "The distance to the next band is the least at one k-point, among the states within 0.1 eV of the edge.", "The remaining notes are on the crystal's structure and ground state.", "The gap in r²SCAN is typically 20 to 30% too narrow, by our tests."], "caution": "The crystal's structure or ground state is in some doubt; see the notes after the results.", "values": {"electron_mass_mₑ": 0.8, "electron_masses_by_direction_mₑ": {"in the ab plane": 0.7, "along c": 1.1}, "electron_density_of_states_mass_mₑ": 1.3, "effective_density_of_conduction_states_at_300_K_per_cm3": 3.6e+19, "conduction_bottom_at": "K", "distance_to_the_next_conduction_band_eV": 1.33, "hole_mass_mₑ": 0.61, "hole_masses_by_direction_mₑ": {"in the ab plane": 0.43, "along c": 4.0}, "hole_density_of_states_mass_mₑ": 1.7, "effective_density_of_valence_states_at_300_K_per_cm3": 5.4e+19, "valence_top_at": "A", "distance_to_the_next_valence_band_eV": 0.0}, "structure": {"cell": {"a": 3.58, "c": 6.451}, "sites": [["Sc", "2d", "1/3", "2/3", 0.296], ["O", "2d", "1/3", "2/3", 0.6256], ["Se", "1a", 0, 0, 0]], "relaxed_in": "r²SCAN", "starting_structure": "a calculated one from the Alexandria database"}, "ground_state": {"method": "r²SCAN", "program": "dft", "energy_above_hull_meV_per_atom": 11, "magnetic_order": "none"}, "notes_on_the_results": {"notes": ["Two bands meet at the valence top, to within 5 meV.", "The remaining notes are on the crystal's structure and ground state.", "Another structure of this formula, one built by analogy with a form of Sc₂O₂S, in space group P6_3/mmc, lies 11 meV per atom below the crystal."]}, "run_times": {"this_property": ["r²SCAN single point with band energies, 6 runs (5 atoms, 196 k-points): from 5 s (bands at 1 k-point) to 9 s (bands at 320 k-points) on 4 vCPUs (AMD EPYC), summing to 44 s.", "BoltzTraP2, band interpolation and Boltzmann transport (5 atoms, 3 bands, 477 irreducible k-points): 11 s on 4 vCPUs (AMD EPYC).", "Together these used 3.7 vCPU-minutes."]}}